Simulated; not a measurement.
{"formula": "Y2Co2GeSiC", "space_group": "Cm", "property": "relaxed structure and formation energy", "method": {"name": "r²SCAN", "program": "dft", "known_error": "On magnetic metals in our tests, it missed measured formation enthalpies by 0.08 eV per atom and volumes by 2% on average. Its competing phases and elements may have used any of our builds. Put on one zero, their energies agreed within 0.13 meV per atom in nine of ten, but about one magnetic run in fifty ended in another state."}, "notes": ["A learned potential took the relaxation's first steps, and DFT finished it. No distortion of lower symmetry was looked for, except any that an order of spins or orbitals brings, so the crystal may be unstable against one.", "The hull is built from a list of measured and predicted phases of these elements, in the same method. Most of those were relaxed by a learned potential and then loosely by DFT, which in a few left the potential's cell as it was.", "In our tests the cohesive energies of 22 transition metals missed by 0.4 eV per atom on average, and a compound carries its elements' errors in proportion.", "The states at the Fermi level are averaged over about 0.1 eV.", "A label such as Y1 counts that element's sites, in the structure's order.", "Our list of phases has no other structure of this formula, so none was compared.", "r²SCAN puts the magnetic metals Cr, Fe and Co too low in energy beside many of their compounds, so one that has been made can seem unstable, most of all where that element is among its competing phases. In our tests, the formation energies of CoSb, Co₂P, Zr₂Co, HfCo₂, FeGe, FeSi and Cr₃Si lay about 0.1 to 0.2 eV per atom above measured ones, but those of Pt's alloys with Cr or Fe (CrPt₃, FePt, FePt₃ and Fe₃Pt) lay about as far below.", "r²SCAN can give a metal moments that are too large, or that the real one lacks, and can choose the wrong order."], "values": {"formation_energy_eV_per_atom": -0.65, "energy_above_hull_meV_per_atom": 25, "cohesive_energy_eV_per_atom": 5.49, "band_gap_eV": 0.0, "states_at_fermi_level_per_eV_per_atom": 0.49, "unenhanced_sommerfeld_coefficient_mJ_per_K2_per_mol_of_atoms": 1.16, "density_g_per_cm3": 6.19, "volume_Å3_per_atom": 15.65, "magnetic_order": "antiferromagnetic", "kind_of_order_is_decided_in_this_method": true, "net_moment_μB_per_formula_unit": 0.0, "dimensions_of_bonding": 3, "is_polar": true, "nearest_neighbours_Å": {"Co–C": 1.76, "Co–Si": 2.29, "Co–Ge": 2.36, "Y–C": 2.57}, "neighbours": {"Y1": "2 C at 2.57 Å (99° apart), 6 Co at 2.97 to 3.30 Å, 3 Si (1 at 2.97 and 2 at 3.06 Å), 2 Ge at 3.00 Å and 4 Y (1 at 3.35, 2 at 3.69 and 1 at 3.74 Å) [1 more Ge at 3.57 Å]", "Y2": "2 C at 2.58 Å (98° apart), 3 Ge (1 at 3.00 and 2 at 3.04 Å), 2 Si at 3.02 Å, 6 Co at 3.03 to 3.25 Å and 4 Y (1 at 3.35, 2 at 3.69 and 1 at 3.74 Å) [1 more Si at 3.52 Å]", "Co1": "1 C at 1.77 Å, 2 Si at 2.29 Å, 1 Ge at 2.41 Å, 2 Co at 2.88 Å and 6 Y at 3.03 to 3.23 Å", "Co2": "1 C at 1.76 Å, 1 Si at 2.31 Å, 2 Ge at 2.36 Å, 2 Co at 2.88 Å and 6 Y at 2.97 to 3.30 Å", "Ge": "3 Co (2 at 2.36 and 1 at 2.41 Å), 1 Si at 2.73 Å and 5 Y (3 at 3.00 and 2 at 3.04 Å) [1 more Y at 3.57 Å]", "Si": "3 Co (2 at 2.29 and 1 at 2.31 Å), 1 Ge at 2.73 Å and 5 Y (1 at 2.97, 2 at 3.02 and 2 at 3.06 Å) [1 more Y at 3.52 Å]", "C": "2 Co at 1.76 and 1.77 Å (178° apart) and 4 Y (2 at 2.57 and 2 at 2.58 Å) [CCo₂Y₄ octahedron, angles 81 to 99°]"}, "shortest_distances_of_other_pairs_Å": {"Ge–Ge": 3.9, "Si–Si": 3.9}, "lowest_mixture_of_other_formulas": [{"formula": "YCo2SiC", "space_group": "Cmcm", "share_of_atoms": 0.714, "formation_energy_eV_per_atom": -0.555, "structure_is_from": "Alexandria"}, {"formula": "YGe", "space_group": "Cmcm", "share_of_atoms": 0.286, "formation_energy_eV_per_atom": -0.977, "structure_is_from": "the Materials Project"}], "energy_above_that_mixture_meV_per_atom": 25}, "structure": {"cell": {"a": 10.654, "b": 3.904, "c": 6.812, "beta": 129.33}, "sites": [["Y", "2a", 0, 0, 0], ["Y", "2a", 0.121, 0, 0.5901], ["Co", "2a", 0.362, 0, 0.2011], ["Co", "2a", 0.7522, 0, 0.3733], ["Ge", "2a", 0.4033, 0, 0.5919], ["Si", "2a", 0.724, 0, 0.0076], ["C", "2a", 0.5586, 0, 0.2918]], "relaxed_in": "r²SCAN", "before_relaxation": {"source": "a calculated one from the Open Quantum Materials Database", "space_group": "Cm", "cell": {"a": 10.649, "b": 3.905, "c": 6.823, "beta": 128.99}, "sites": [["Y", "2a", 0, 0, 0], ["Y", "2a", 0.1235, 0, 0.5917], ["Co", "2a", 0.3633, 0, 0.204], ["Co", "2a", 0.7524, 0, 0.3707], ["Ge", "2a", 0.4039, 0, 0.595], ["Si", "2a", 0.7253, 0, 0.0044], ["C", "2a", 0.5597, 0, 0.2918]]}}, "notes_on_the_results": {"notes": ["The formation energy is relative to hcp Y (ferromagnetic in r²SCAN, unlike the real metal; the moments lower that metal by about 40 meV per Y atom), ferromagnetic fcc Co (lower in r²SCAN than its usual form), diamond Ge, diamond Si and graphite."]}, "run_times": {"relaxation_and_ground_state": ["The learned potential PET-OMat, first guess at the structure, which DFT may not use (7 atoms): 10 s on 4 vCPUs (AMD EPYC).", "r²SCAN single point, 2 runs (7 atoms): 16 s (400 k-points, light settings) and 18 s (96 k-points, spin-polarised) on 4 vCPUs (AMD EPYC).", "r²SCAN single point, 18 runs (spin-polarised): from 10 s (7 atoms, 400 k-points, light settings) to 49 s (14 atoms, 240 k-points, light settings) on 16 vCPUs (AMD EPYC), summing to 7.8 min.", "r²SCAN relaxation, 2 runs (spin-polarised, 6 steps): 30 s (7 atoms, 360 k-points) and 31 s (14 atoms, 180 k-points) on 16 vCPUs (AMD EPYC).", "r²SCAN single point with band energies (14 atoms, 576 k-points, bands at 264 k-points, spin-polarised): 68 s on 16 vCPUs (AMD EPYC).", "Together these used 2.7 vCPU-hours."]}}